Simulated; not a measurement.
{"property": "hyperfine couplings of a paramagnetic defect, as ESR and ENDOR would see them", "host": "zinc-blende InP", "formula": "InP", "defect": "C on a site of P next to Cd on a site of In", "symbol": "C_P–Cd_In", "charge": -1, "spin_S": "1/2", "method": "Every coupling is calculated by DFT, and not measured, in the plane-wave PAW program VASP 6.6.1 (a patched build), with the tensors as in Szász, Hornos, Marsman and Gali (Phys. Rev. B 88, 075202). Each is under its method's name: the screened hybrid HSE06; DD-PBE0, an unscreened hybrid with a share of 1/ε∞ = 0.103 of exact exchange (with ε∞ from r²SCAN in our DFT code); the meta-GGA r²SCAN; or the GGA PBEsol. With less exact exchange a trapped carrier tends to spread further. The cell has 216 sites, on r²SCAN's lattice from our DFT code, with one mean-value k-point, a cutoff of 400 eV and the PAW files C, Cd_GW, In and P_GW. The starting structure and the spin came from an earlier search over sites, shapes and spins, in r²SCAN and HSE06 in our DFT code. HSE06 relaxed it at that spin, aiming at forces under 0.05 eV/Å. Each method was then made self-consistent at that one structure and spin, from HSE06's orbitals. To show the one k-point's error, which is probably smaller in the hybrids, PBEsol was also run on a 2×2×2 Monkhorst–Pack mesh. The contact term includes VASP's perturbative term for the core's polarisation at C, which VASP finds with a GGA's potential in every method. It leaves out the frozen core's polarisation at Cd, In and P. No quadrupole coupling is given for In, as the field gradient there depends too much on the PAW file or on spin–orbit coupling. The calculation is scalar-relativistic, with no spin–orbit coupling, and so has no g shift and no orbital term. It has no vibrations either. Nuclear spins, moments and abundances are from EasySpin's table, after Stone (IAEA INDC(NDS)-0658 and 0650).", "lab_check": "For nuclei other than transition-metal guests' own, the method passed its check against 73 measured couplings of 45 centres: HSE06's median error in a coupling's size was 7%, with 65 within 30%. DD-PBE0's was 7%, r²SCAN's 10% and PBEsol's 19%. HSE06's median error in 16 measured quadrupole couplings' sizes was 8%, and 58 of 71 centres had the point group of their source's model. Signs weren't checked, and many of the measured values were read from abstracts or from others' tables. Another 8 measured centres have no finished calculation.", "known_error": "In tests in HSE06 on a few centres, the largest coupling of the atom with the most spin changed by up to 7% in a cell twice as large (5 centres, in SiC, AlN, Si₃N₄ and HfO₂), by up to 3% with a higher cutoff and finer grids (9 centres), and by under 1% when relaxed further (10). In the first two of those tests, weaker couplings changed by up to 11% and 6%. All of those were at the Γ point. For five more centres in smaller cells of InGaZnO₄, In₂O₃ and ZnO, three of them at a mean-value point, the higher cutoff and finer grids changed none by over 4%. In narrower gaps the spin reaches further, and the errors are larger: for Se⁺ in Si, in PBEsol, 512 sites on a mesh changed the nearest Si's coupling by about 20%, and a weaker one by over a factor of two. Each PAW file was tested on a few small radicals or free ions, against all-electron X2C in PySCF in the same functional, with the coupling's operator by our own code. Each isotope below has VASP's error in a for the worst test with s-like spin, and for the worst with pure p or d spin, whose a comes from polarisation alone, where there was such a test. Those errors are percentages of the all-electron HSE06 value, and a positive one lies on the side away from zero. With p or d spin, much of r²SCAN's and PBEsol's difference from HSE06 in a is this error in the core's treatment, so b and the atoms' spins compare the functionals more fairly. The field gradients weren't tested in that way. Quadrupole couplings of B, Zn, Ga, Ge and In may be somewhat off. Searching 61 defects again, with three times the random moves, found a lower state at 7 of their 183 stable charges (4%).", "definitions": "Couplings are for H = S·A·I, with the state's whole spin S, and include the sign of the isotope's magnetic moment. The isotropic part a is the contact term. The axial part b is half of the dipolar principal value of largest size, so an axial tensor has a + 2b along its axis and a − b across it. At g = 2, 28.0 MHz splits a line by 1 mT. Vzz is the electric field gradient's principal value of largest size, and η is |Vxx − Vyy|/|Vzz|. In the methods other than HSE06, b and Vzz are from the principal values whose axes lie nearest to HSE06's. An atom's spin is the net spin, in electrons, of all the space that is nearer to it than to any other atom, so a vacancy's is shared among its neighbours. The parts by angular momentum are those within its PAW sphere, which misses much of a diffuse orbital and can take in some of a neighbour's. Places are in Å from the defect's middle. They and the axes are in the Cartesian frame of the primitive cell below. A small v is a vacancy.", "structure_in_HSE06": {"in_words": "One Cd lies on a 4-fold site of In, with 3 P at 2.56 Å and 1 C at 2.67 Å. One C lies on a 4-fold site of P, with 3 In at 2.23 Å and 1 Cd at 2.67 Å. Those two atoms are 2.67 Å apart.", "atoms_as_element_x_y_z_spin": ["Cd 0.77 0.77 -0.77 0.06", "C -0.77 -0.77 0.77 0.70", "In 0.69 -1.96 1.96 0.00", "In -1.95 -1.96 -0.70 0.00", "In -1.95 0.70 1.96 0.00", "P -0.67 2.27 -2.27 0.02", "P 2.27 2.27 0.67 0.02", "P 2.26 -0.67 -2.27 0.02"]}, "spin_on_all_atoms_by_element": {"HSE06": {"C": 0.7, "Cd": 0.06, "In": 0.01, "P": 0.24}, "DD-PBE0": {"C": 0.62, "Cd": 0.06, "In": 0.02, "P": 0.3}, "r²SCAN": {"C": 0.67, "Cd": 0.05, "In": 0.01, "P": 0.28}, "PBEsol": {"C": 0.49, "Cd": 0.05, "In": 0.04, "P": 0.42}, "PBEsol on the mesh": {"C": 0.51, "Cd": 0.05, "In": 0.04, "P": 0.4}}, "isotopes": {"¹¹¹Cd": {"I": "1/2", "γ/2π_MHz/T": -9.069, "natural_abundance_percent": 12.8, "tests_on_radicals": {"with s-like spin": {"all_electron_a_in_HSE06_MHz": -3658, "VASP's_error_percent": {"HSE06": -2, "r²SCAN": -4, "PBEsol": 2}}, "VASP's_error_in_b_in_HSE06_percent": 3}}, "¹³C": {"I": "1/2", "γ/2π_MHz/T": 10.708, "natural_abundance_percent": 1.07, "tests_on_radicals": {"with s-like spin": {"all_electron_a_in_HSE06_MHz": 288, "VASP's_error_percent": {"HSE06": 1, "r²SCAN": 9, "PBEsol": 5}}, "with pure p spin": {"all_electron_a_in_HSE06_MHz": 83.2, "VASP's_error_percent": {"HSE06": 5, "r²SCAN": 40, "PBEsol": 19}}, "VASP's_error_in_b_in_HSE06_percent": 3}}, "¹¹⁵In": {"I": "9/2", "γ/2π_MHz/T": 9.386, "Q_barn": 0.77, "natural_abundance_percent": 95.71, "tests_on_radicals": {"with s-like spin": {"all_electron_a_in_HSE06_MHz": 3007, "VASP's_error_percent": {"HSE06": -1, "r²SCAN": 1, "PBEsol": 4}}, "with pure p spin": {"all_electron_a_in_HSE06_MHz": -489, "VASP's_error_percent": {"HSE06": 8, "r²SCAN": 53, "PBEsol": 2}}, "VASP's_error_in_b_in_HSE06_percent": 2}}, "³¹P": {"I": "1/2", "γ/2π_MHz/T": 17.251, "natural_abundance_percent": 100.0, "tests_on_radicals": {"with s-like spin": {"all_electron_a_in_HSE06_MHz": 1159, "VASP's_error_percent": {"HSE06": 2, "r²SCAN": -4, "PBEsol": 3}}, "with pure p spin": {"all_electron_a_in_HSE06_MHz": 131, "VASP's_error_percent": {"HSE06": 14, "r²SCAN": -21, "PBEsol": 31}}, "VASP's_error_in_b_in_HSE06_percent": -1}}}, "about_the_shells": "No symmetry was imposed on the runs. The approximate point group has those of the crystal's operations that keep the nearby atoms within 0.07 Å (0.2 Å in a flexible network, if its bonds match), and the main spins and their couplings within 15%, in HSE06 or on a mesh if one was run. Spins and tensors are averaged over it, since the supercell and its k-point often have less symmetry than the defect. Where they split like nuclei by more than that, the group found is too low. A shell is the nuclei of one element that lie about as far from the defect's middle and whose principal values match within about 5% of the largest, by symmetry or by chance. Its values are their mean, and its place, neighbours and axis are those of one of them. Only the defect's own atoms, those with the most spin and the most strongly coupled are given, and none that lies nearly as close to the defect's image in the next cell. The values are for one frozen structure, whose spin can be gathered on fewer atoms than ESR finds. A real centre that hops or tunnels between like distortions shows their average, and one on another of the host's sites may differ.", "approximate_point_group": "C3v", "shells": [{"nucleus": "¹¹¹Cd", "count": 1, "role": "the defect's own", "place_Å": "0.77 0.77 -0.77", "from_the_nearest_atom_with_the_most_spin_Å": 2.67, "neighbours": "3 P at 2.56 Å and 1 C at 2.67 Å", "spin_on_each_atom": {"HSE06": 0.059, "DD-PBE0": 0.055, "r²SCAN": 0.052, "PBEsol": 0.049, "PBEsol on the mesh": 0.051}, "spin_in_its_sphere_in_HSE06": {"s": -0.004, "p": 0.03, "d": 0.01, "f": 0.001}, "isotropic_a_MHz": {"HSE06": 145, "DD-PBE0": 142, "r²SCAN": 174, "PBEsol": 81.2, "PBEsol on the mesh": 73.1}, "axial_b_MHz": {"HSE06": -36.1, "DD-PBE0": -34.5, "r²SCAN": -34.1, "PBEsol": -29.1, "PBEsol on the mesh": -30.3}, "principal_values_in_HSE06_MHz": [181, 181, 72.9], "axis_of_b_in_HSE06": "-0.58 -0.58 0.58"}, {"nucleus": "¹³C", "count": 1, "role": "the defect's own and the one with the most spin in HSE06", "place_Å": "-0.77 -0.77 0.77", "neighbours": "3 In at 2.23 Å", "spin_on_each_atom": {"HSE06": 0.696, "DD-PBE0": 0.623, "r²SCAN": 0.667, "PBEsol": 0.492, "PBEsol on the mesh": 0.508}, "spin_in_its_sphere_in_HSE06": {"s": 0.022, "p": 0.313}, "isotropic_a_MHz": {"HSE06": 74.6, "DD-PBE0": 62.0, "r²SCAN": 139, "PBEsol": 54.3, "PBEsol on the mesh": 55.8}, "core's_part_of_a_in_HSE06_MHz": -64.7, "axial_b_MHz": {"HSE06": 52.7, "DD-PBE0": 48.5, "r²SCAN": 53.0, "PBEsol": 37.1, "PBEsol on the mesh": 38.3}, "principal_values_in_HSE06_MHz": [180, 21.9, 21.9], "axis_of_b_in_HSE06": "-0.58 -0.58 0.58"}, {"nucleus": "¹¹⁵In", "count": 3, "place_Å": "0.69 -1.96 1.96", "from_the_nearest_atom_with_the_most_spin_Å": 2.23, "neighbours": "1 C at 2.23 Å and 3 P at 2.59 to 2.61 Å", "spin_on_each_atom": {"HSE06": -0.004, "DD-PBE0": -0.002, "r²SCAN": -0.005, "PBEsol": -0.001, "PBEsol on the mesh": -0.001}, "spin_in_its_sphere_in_HSE06": {"s": -0.007, "p": -0.008, "d": 0.016}, "isotropic_a_MHz": {"HSE06": -180, "DD-PBE0": -153, "r²SCAN": -152, "PBEsol": -130, "PBEsol on the mesh": -133}, "axial_b_MHz": {"HSE06": -4.34, "DD-PBE0": -3.03, "r²SCAN": -3.84, "PBEsol": -1.33, "PBEsol on the mesh": -1.42}, "principal_values_in_HSE06_MHz": [-188, -179, -172]}, {"nucleus": "³¹P", "count": 3, "place_Å": "-0.63 -3.55 3.55", "from_the_nearest_atom_with_the_most_spin_Å": 3.93, "neighbours": "4 In at 2.55 to 2.61 Å", "spin_on_each_atom": {"HSE06": 0.039, "DD-PBE0": 0.044, "r²SCAN": 0.043, "PBEsol": 0.048, "PBEsol on the mesh": 0.048}, "spin_in_its_sphere_in_HSE06": {"s": 0.002, "p": 0.023}, "isotropic_a_MHz": {"HSE06": 42.4, "DD-PBE0": 37.8, "r²SCAN": 47.6, "PBEsol": 37.4, "PBEsol on the mesh": 40.2}, "axial_b_MHz": {"HSE06": 14.9, "DD-PBE0": 16.6, "r²SCAN": 15.6, "PBEsol": 17.6, "PBEsol on the mesh": 17.4}, "principal_values_in_HSE06_MHz": [72.2, 27.8, 27.3], "axis_of_b_in_HSE06": "-0.37 -0.66 0.66"}, {"nucleus": "³¹P", "count": 3, "place_Å": "-0.67 2.27 -2.27", "from_the_nearest_atom_with_the_most_spin_Å": 4.3, "neighbours": "3 In at 2.53 to 2.55 Å and 1 Cd at 2.56 Å", "spin_on_each_atom": {"HSE06": 0.022, "DD-PBE0": 0.025, "r²SCAN": 0.024, "PBEsol": 0.027, "PBEsol on the mesh": 0.026}, "spin_in_its_sphere_in_HSE06": {"s": 0.001, "p": 0.013}, "isotropic_a_MHz": {"HSE06": 10.6, "DD-PBE0": 7.91, "r²SCAN": 13.5, "PBEsol": 8.91, "PBEsol on the mesh": 10.2}, "axial_b_MHz": {"HSE06": 8.83, "DD-PBE0": 9.79, "r²SCAN": 9.28, "PBEsol": 10.2, "PBEsol on the mesh": 9.91}, "principal_values_in_HSE06_MHz": [28.2, 2.33, 1.18], "axis_of_b_in_HSE06": "0.08 -0.70 0.70"}, {"nucleus": "¹¹⁵In", "count": 3, "place_Å": "3.74 3.74 -0.80", "from_the_nearest_atom_with_the_most_spin_Å": 6.57, "neighbours": "4 P at 2.55 to 2.57 Å", "spin_on_each_atom": {"HSE06": 0.005, "DD-PBE0": 0.005, "r²SCAN": 0.005, "PBEsol": 0.006, "PBEsol on the mesh": 0.006}, "spin_in_its_sphere_in_HSE06": {"s": 0.001, "p": 0.005, "d": 0.001}, "isotropic_a_MHz": {"PBEsol on the mesh": 15.5}, "axial_b_MHz": {"HSE06": 3.33, "DD-PBE0": 3.81, "r²SCAN": 3.63, "PBEsol": 4.25, "PBEsol on the mesh": 4.16}, "principal_values_in_HSE06_MHz": [16.4, 6.58, 6.18], "axis_of_b_in_HSE06": "-0.54 -0.54 0.64"}, {"nucleus": "¹¹⁵In", "count": 3, "place_Å": "-5.05 -2.12 2.12", "from_the_nearest_atom_with_the_most_spin_Å": 4.68, "neighbours": "4 P at 2.55 to 2.56 Å", "spin_on_each_atom": {"HSE06": -0.001, "DD-PBE0": -0.001, "r²SCAN": -0.001, "PBEsol": 0.0, "PBEsol on the mesh": 0.0}, "spin_in_its_sphere_in_HSE06": {"s": -0.001, "p": -0.002, "d": 0.001}, "isotropic_a_MHz": {"HSE06": -14.9, "DD-PBE0": -15.5, "r²SCAN": -16.8, "PBEsol": -15.8, "PBEsol on the mesh": -15.2}, "axial_b_MHz": {"HSE06": -0.37, "DD-PBE0": -0.39, "r²SCAN": -0.54, "PBEsol": -0.45, "PBEsol on the mesh": -0.45}, "principal_values_in_HSE06_MHz": [-15.7, -14.7, -14.4], "axis_of_b_in_HSE06": "0.00 0.71 0.71"}, {"nucleus": "¹¹⁵In", "count": 3, "caution": "Some of these results are doubtful; see the notes after them.", "place_Å": "-5.04 -5.04 -0.83", "from_the_nearest_atom_with_the_most_spin_Å": 6.24, "neighbours": "4 P at 2.56 to 2.57 Å", "spin_on_each_atom": {"HSE06": 0.004, "DD-PBE0": 0.005, "r²SCAN": 0.004, "PBEsol": 0.004, "PBEsol on the mesh": 0.005}, "spin_in_its_sphere_in_HSE06": {"p": 0.004, "d": 0.001}, "isotropic_a_MHz": {"HSE06": 5.03, "DD-PBE0": 3.09, "r²SCAN": 3.31, "PBEsol": 2.08, "PBEsol on the mesh": 5.76}, "axial_b_MHz": {"HSE06": 2.76, "DD-PBE0": 2.85, "r²SCAN": 2.72, "PBEsol": 2.69, "PBEsol on the mesh": 2.79}, "principal_values_in_HSE06_MHz": [10.5, 2.51, 2.03], "axis_of_b_in_HSE06": "0.54 0.54 0.65", "notes_on_the_results": {"caution": ["Between the one k-point and the mesh, PBEsol differs by over a third in this shell's largest hyperfine coupling, so every method is rough there."]}}], "agreement_between_methods": {"about": "Each is against HSE06. The overlap is 1 − Σ|s − s′|/Σ(|s| + |s′|) over all atoms, and is 1 where their spins are the same. The counts and the mean are over the shells above that have a principal value of 5 MHz or more in HSE06, and the mean is of the changes' sizes, in the principal value whose axis lies nearest to that of HSE06's largest.", "DD-PBE0": {"overlap_of_the_atoms'_spins": 0.93, "shells_with_the_same_sign_of_a": "8 of 8", "same_strongest_shell": false, "mean_change_in_the_largest_principal_value_percent": 8}, "r²SCAN": {"overlap_of_the_atoms'_spins": 0.96, "shells_with_the_same_sign_of_a": "8 of 8", "same_strongest_shell": false, "mean_change_in_the_largest_principal_value_percent": 15}, "PBEsol": {"overlap_of_the_atoms'_spins": 0.8, "shells_with_the_same_sign_of_a": "8 of 8", "same_strongest_shell": true, "mean_change_in_the_largest_principal_value_percent": 17}}, "host_crystal": {"space_group": "F-43m", "primitive_cell_Å": ["2.9534 -2.9534 0.0000", "-2.9534 0.0000 -2.9533", "2.9534 2.9534 0.0000"], "supercell_matrix": [[-3, -6, -3], [-3, 0, 3], [-3, 0, -3]], "nearest_image_Å": 17.7}, "run_times": ["a rough start in PBEsol or PBEsol+U, an HSE06 relaxation, and the couplings in HSE06 and then in the three other methods, and in PBEsol on a mesh, in VASP (216 atoms): 19,684 s on 32 vCPUs (AMD EPYC)."]}